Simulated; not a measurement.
{"material": "amorphous Sb₁₀Te₈₂Se₈", "family": "selector and phase-change alloys", "design": {"base": "Te", "second": "Sb", "second_percent": 10, "third": "Se", "third_percent": 8, "fourth": null, "fourth_percent": 0}, "nominal_atomic_percent": {"Sb": 10.0, "Se": 8.0, "Te": 82.0}, "method": "One cell of this glass, which learned potentials quenched from the melt and DFT then relaxed. One cell's values scatter about the glass's. The melts were cooled under a load, which was chosen to bring six trial glasses near their measured densities. So fast a quench leaves more disorder than a real glass has, and the composition may really crystallise or unmix. VASP then calculated the cells in r²SCAN+rVV10 at one k-point, without spin. A cell counts as relaxed if no force is over 0.15 eV/Å. A learned potential proposes how the ions follow a strain or a field, and directions in which it slides are pinned. That can leave one cell's modulus a fifth too high. The moduli are Voigt's averages, an upper bound. Neighbours are counted within 0.4 Å of the sum of their covalent radii but not across four-membered rings, and their means are over the atoms. The mean bond length averages each kind of bond's median. The formation energy is from the elements' crystals and molecules, whose runs had their own cutoff and k-meshes, with no correction. The electrons' responses are plain r²SCAN's. The spectrum is of independent electrons on a finer mesh, with the empty bands raised by HSE06's shift. Tauc's line is fitted where α is 100,000 to 400,000 per cm. The index is at 1550 nm, from that spectrum alone. The index leaves out the defects' absorption, below the Tauc gap or under 0.25 eV in r²SCAN. A nearly gapless cell's index can be a fifth from the others'.", "check_against_measurements": {"summary": "Against measurements on chalcogenide films and glasses, this method's mean error, and its root-mean-square error in a change, were: density 3% low and 4% (32 cases, and 1 with no value); Young's modulus 14% low and 20% (32 cases); index 7% high and 11% (18 cases); dielectric constant κ 4% high and 24% (8 cases, and 2 with no value); Tauc gap 22% low and 29% (27 cases). Over amorphous materials of all sorts, they were 1% high and 2% for 50 bond lengths, and 1% high and 13% for 53 coordination numbers. Between like materials the Tauc gap did no better than predicting no change. There were too few cases to judge dielectric constant κ. No formation energy or thermal conductivity was compared.", "properties": {"density": {"bar": "met", "least_change_taken_as_resolved": "10%"}, "Young's modulus": {"bar": "missed, with an error in a change of 20%, against a bar of 13% and 44% for predicting no change", "least_change_taken_as_resolved": "22%"}, "refractive index": {"bar": "missed, with an error in a change of 11%, against a bar of 3.5% and 22% for predicting no change", "least_change_taken_as_resolved": "13%"}, "mean bond length": {"bar": "missed, with an error in a change of 2.7% among films, against a bar of 2% and 22% for predicting no change", "least_change_taken_as_resolved": "4%"}, "mean coordination number": {"bar": "missed, with an error in a change of 13% (15% among films), against a bar of 10% and 69% for predicting no change", "least_change_taken_as_resolved": "17%"}}, "failed": {"Tauc gap, between like materials": "an error in a change of 29%, against a bar of 9% and 24% for predicting no change"}}, "atoms_in_the_cell": {"Sb": 10, "Se": 8, "Te": 82}, "density_g_per_cm3": 5.846, "youngs_modulus_gpa": 21.141, "mean_coordination": 2.36, "mean_bond_length_angstrom": 2.865, "formation_energy_ev_per_atom": 0.081, "bulk_modulus_gpa": 18.861, "shear_modulus_gpa": 8.05, "failures": [], "structure_from_the_learned_potential": {"cubic_cell_side_angstrom": 15.029, "positions_angstrom": {"Sb": [[13.259, 12.947, 6.464], [4.307, 5.648, 7.508], [11.41, 11.136, 10.355], [5.04, 5.259, 3.433], [13.049, 14.852, 1.367], [8.038, 4.057, 12.046], [2.631, 4.448, 12.386], [10.479, 1.39, 13.613], [7.744, 5.225, 6.002], [6.471, 12.923, 8.896]], "Se": [[8.606, 3.102, 14.389], [11.92, 10.682, 7.787], [5.435, 7.219, 5.218], [9.367, 3.178, 6.468], [5.872, 3.504, 5.171], [10.845, 1.207, 1.216], [12.604, 13.551, 10.159], [14.551, 13.156, 8.883]], "Te": [[7.203, 14.812, 11.244], [9.308, 1.928, 10.441], [4.198, 12.899, 5.075], [13.679, 9.582, 11.127], [2.302, 4.476, 3.539], [8.441, 13.954, 13.561], [11.582, 12.124, 1.868], [1.507, 6.996, 6.257], [4.287, 6.969, 12.301], [1.478, 10.921, 8.049], [2.79, 14.097, 7.198], [14.768, 1.64, 8.278], [5.36, 3.943, 0.301], [13.86, 3.63, 2.954], [14.593, 2.175, 0.201], [5.173, 11.369, 13.678], [3.154, 9.662, 2.991], [1.52, 3.233, 6.022], [12.496, 3.649, 13.612], [4.144, 13.449, 11.967], [8.362, 14.105, 1.807], [3.79, 1.552, 6.306], [9.892, 2.793, 3.968], [8.285, 8.654, 12.701], [9.642, 6.571, 15.015], [5.234, 2.774, 12.493], [13.43, 6.052, 1.751], [0.598, 11.136, 14.933], [2.731, 4.841, 0.284], [13.674, 4.84, 5.686], [2.162, 1.213, 1.963], [13.853, 8.811, 8.11], [0.037, 5.914, 11.94], [0.398, 11.325, 5.078], [2.946, 12.085, 1.297], [11.205, 12.108, 13.608], [11.191, 4.013, 9.641], [2.504, 4.308, 9.356], [7.923, 10.54, 0.157], [4.77, 2.365, 9.635], [0.834, 6.765, 9.011], [0.481, 7.203, 14.343], [7.408, 14.47, 4.969], [11.758, 6.899, 8.009], [3.299, 9.252, 6.592], [13.989, 0.288, 4.714], [2.661, 8.924, 13.761], [6.423, 10.284, 11.37], [12.778, 9.097, 4.634], [10.958, 14.59, 7.613], [7.956, 9.337, 8.58], [9.248, 8.181, 5.678], [12.545, 2.6, 6.927], [7.274, 8.289, 3.456], [4.899, 8.193, 1.431], [9.715, 8.855, 1.583], [8.589, 5.084, 3.064], [2.58, 0.539, 10.147], [10.068, 7.965, 9.969], [5.823, 11.189, 6.497], [1.053, 1.618, 12.41], [0.927, 13.709, 3.463], [4.481, 8.118, 8.874], [6.993, 0.326, 7.542], [6.663, 6.448, 14.048], [10.252, 14.644, 4.884], [14.001, 9.947, 2.088], [1.529, 12.378, 11.758], [13.072, 14.194, 13.582], [9.051, 11.944, 8.18], [10.977, 6.904, 3.885], [7.32, 11.672, 2.69], [6.735, 4.891, 8.824], [12.938, 9.787, 13.869], [2.863, 14.774, 14.705], [4.833, 0.956, 2.92], [5.839, 14.875, 0.535], [10.84, 5.505, 12.028], [13.761, 2.631, 10.886], [2.366, 10.01, 10.649], [11.15, 11.523, 4.555], [0.765, 7.765, 2.605]]}}, "structure_relaxed_by_dft": {"cubic_cell_side_angstrom": 15.179, "positions_angstrom": {"Sb": [[13.147, 13.176, 6.372], [4.384, 5.732, 7.593], [11.449, 11.175, 10.481], [5.179, 5.474, 3.425], [13.353, 0.057, 1.167], [8.017, 4.043, 12.278], [2.741, 4.505, 12.504], [10.557, 1.415, 13.722], [7.8, 5.169, 6.095], [6.552, 13.09, 8.914]], "Se": [[8.66, 3.033, 14.574], [11.881, 10.653, 7.964], [5.626, 7.438, 5.271], [9.453, 3.136, 6.4], [5.77, 3.67, 5.31], [11.039, 1.225, 1.167], [12.714, 13.541, 10.253], [14.482, 13.259, 8.721]], "Te": [[7.018, 14.898, 11.57], [9.23, 1.901, 10.665], [3.837, 12.907, 5.144], [13.585, 9.382, 11.208], [2.425, 4.804, 3.629], [8.488, 13.931, 13.663], [11.977, 12.457, 2.475], [1.511, 7.211, 6.409], [4.523, 7.04, 12.371], [1.358, 11.011, 8.07], [2.749, 14.254, 7.321], [14.894, 1.759, 8.235], [5.359, 4.042, 0.428], [14.144, 3.874, 3.021], [14.775, 2.393, 0.276], [5.274, 11.398, 13.834], [3.188, 9.798, 2.947], [1.531, 3.111, 5.854], [12.595, 3.667, 13.717], [4.111, 13.422, 12.136], [8.695, 14.209, 1.896], [3.798, 1.559, 6.501], [9.747, 2.682, 3.877], [8.441, 8.851, 12.872], [9.767, 6.573, 15.167], [5.212, 2.707, 12.771], [13.648, 6.162, 1.623], [0.625, 11.364, 15.045], [2.732, 4.901, 0.257], [13.815, 5.095, 5.682], [2.437, 1.366, 1.973], [13.733, 8.779, 8.316], [0.064, 5.723, 12.059], [0.236, 11.343, 4.816], [3.032, 12.351, 1.166], [11.516, 12.244, 13.958], [11.124, 3.908, 9.735], [2.537, 4.32, 9.378], [8.244, 10.639, 0.366], [4.824, 2.378, 9.871], [0.846, 6.792, 9.117], [0.626, 7.266, 14.296], [7.456, 14.816, 5.04], [11.678, 6.754, 8.174], [3.372, 9.419, 6.749], [14.401, 0.238, 5.013], [2.906, 8.961, 13.666], [6.619, 10.44, 11.531], [12.917, 9.012, 4.792], [11.033, 14.896, 7.606], [8.007, 9.483, 8.474], [9.392, 8.109, 5.723], [12.708, 2.841, 6.868], [7.339, 8.493, 3.567], [4.955, 8.251, 1.523], [10.072, 8.795, 1.674], [8.548, 5.194, 3.143], [2.598, 0.483, 10.354], [9.884, 7.959, 9.979], [5.896, 11.517, 6.513], [1.097, 1.722, 12.4], [1.069, 13.86, 3.539], [4.524, 8.21, 9.0], [7.039, 0.422, 7.601], [6.942, 6.631, 14.194], [10.294, 14.9, 4.899], [14.294, 10.389, 2.199], [1.399, 12.39, 11.999], [13.273, 14.404, 13.622], [9.152, 12.093, 8.146], [11.003, 6.726, 3.874], [7.684, 11.792, 2.915], [6.681, 4.794, 9.006], [13.148, 9.959, 14.188], [2.992, 14.967, 14.882], [5.163, 1.284, 2.755], [6.189, 14.904, 0.624], [10.816, 5.436, 12.1], [13.943, 2.671, 10.833], [2.148, 10.081, 10.756], [10.769, 10.776, 4.359], [0.764, 7.938, 2.426]]}}, "run_times": ["melt and quench on a learned NEP in LAMMPS, and an anneal on PET-MAD-S 1.6, 6 runs (100 atoms): 631 to 979 s each on 4 vCPUs (AMD EPYC, Intel Xeon).", "r²SCAN+rVV10 relaxation in VASP, 6 runs (100 atoms): 1,502 to 3,605 s each on 16 vCPUs (AMD EPYC, Intel Xeon).", "a step, with no result, 4 runs: 75 to 157 s each on 16 vCPUs (AMD EPYC, Intel Xeon).", "r²SCAN+rVV10 elastic constants in VASP, 6 runs (100 atoms): 1,093 to 2,526 s each on 16 vCPUs (AMD EPYC, Intel Xeon).", "HSE06 levels in VASP, 4 runs (100 atoms): 230 to 408 s each on 16 vCPUs (AMD EPYC, Intel Xeon).", "r²SCAN optical spectrum in VASP, 4 runs (100 atoms): 707 to 2,805 s each on 16 vCPUs (AMD EPYC)."]}